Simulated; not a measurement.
{"formula": "K2ReH9", "space_group": "P-62m", "property": "relaxed structure and ground state", "method": {"name": "r²SCAN+rVV10", "program": "dft", "spin_orbit_shift_from": {"band gap": "r²SCAN+rVV10+SOC", "formation energy": "r²SCAN+rVV10+SOC"}, "in_general": "The crystal is relaxed with density functional theory in a plane-wave PAW code, using r²SCAN+rVV10, with spin. That is r²SCAN, a meta-GGA functional, with the nonlocal rVV10 term for dispersion forces. DFT starts from a learned potential's guess (PET-MAD or PET-OMat) where that lies near the starting structure, and from the starting structure too where the guess goes far. A few collinear magnetic orders are tried wherever a moment survives, and the relaxation keeps the starting symmetry unless such an order lowers it. All this is at 0 K, for perfectly ordered crystals, without zero-point energy, spin–orbit coupling or a Hubbard U."}, "structure": {"cell": {"a": 9.429, "c": 5.443}, "sites": [["K", "3f", 0.4072, 0, 0], ["K", "3g", 0.7367, 0, 0.5], ["Re", "1a", 0, 0, 0], ["Re", "2d", "1/3", "2/3", 0.5], ["H", "3f", 0.8224, 0, 0], ["H", "6i", 0.1282, 0, 0.2183], ["H", "6k", 0.1422, 0.5078, 0.5], ["H", "12l", 0.2214, 0.69, 0.2751]], "relaxed_in": "r²SCAN+rVV10", "starting_structure": "a measured one from the Crystallography Open Database", "before_relaxation": {"space_group": "P-62m", "cell": {"a": 9.599, "c": 5.549}, "sites": [["K", "3f", 0.4124, 0, 0], ["K", "3g", 0.7373, 0, 0.5], ["Re", "1a", 0, 0, 0], ["Re", "2d", "1/3", "2/3", 0.5], ["H", "3f", 0.825, 0, 0], ["H", "6i", 0.1288, 0, 0.2077], ["H", "6k", 0.1442, 0.5127, 0.5], ["H", "12l", 0.2238, 0.6916, 0.2805]]}}, "values": {"volume_Å3_per_atom": 11.64, "density_g_per_cm3": 3.25, "formation_energy_eV_per_atom": -0.327, "cohesive_energy_eV_per_atom": 2.9, "band_gap_eV": 5.54, "least_direct_gap_eV": 5.65, "formation_energy_with_spin_orbit_eV_per_atom": -0.319, "band_gap_with_spin_orbit_eV": 5.43, "magnetic_order": "none"}, "measured": ["Measured at an unlisted temperature: a = 9.599 Å and c = 5.549 Å (Bronger et al., Zeitschrift für anorganische und allgemeine Chemie 625, 1143, 1999; COD 1520899). The relaxed volume is 5.3% smaller. In the measured cell, the relaxed fractional coordinates put every atom within 0.06 Å of its measured place."], "notes_on_the_results": {"notes": ["Relaxed K₂ReH₉: space group P-62m, 36 atoms in the primitive cell, 11.64 Å³ per atom, 3.25 g/cm³", "Neighbours: K1 has 14 H at 2.85 to 2.97 Å. K2 has 14 H at 2.64 to 3.06 Å. Re1 and Re2 have 9 H at 1.67 to 1.70 Å [ReH₉ tricapped trigonal prism]. H1 has 1 Re at 1.67 Å and 2 K at 2.84 Å. H2 and H4 have 1 Re at 1.69 to 1.70 Å and 3 K at 2.64 to 2.95 Å. H3 has 1 Re at 1.67 Å and 4 K (2 at 2.97, 1 at 3.04 and 1 at 3.06 Å). The shortest K–Re distance is 3.52 Å.", "Formation energy: −0.327 eV per atom, from bcc K (space group Im-3m), hcp Re (space group P6_3/mmc) and H₂ molecules.", "Magnetism: no moments survive from a start with parallel spins.", "Band gap (r²SCAN+rVV10): 5.54 eV, indirect, from L to K. The least direct gap is 5.65 eV, at H.", "Band gap in r²SCAN+rVV10, with spin–orbit coupling: 5.43 eV, against 5.54 eV without it. With it the least direct gap is 5.56 eV.", "In r²SCAN+rVV10 the coupling raises the formation energy by 0.008 eV per atom, to −0.319."]}, "run_times": {"this_calculation": ["The learned potential PET-MAD, first guess at the structure, which DFT may not use (36 atoms): 11 s on 4 vCPUs (AMD EPYC).", "r²SCAN+rVV10 single point, 2 runs (36 atoms): 8 s (112 k-points) and 9 s (36 k-points, spin-polarised) on 16 vCPUs (AMD EPYC).", "r²SCAN+rVV10 single point (36 atoms, 36 k-points): 15 s on 4 vCPUs (AMD EPYC).", "r²SCAN+rVV10 relaxation (36 atoms, 36 k-points, 5 steps): 9 s on 16 vCPUs (AMD EPYC).", "r²SCAN+rVV10 single point with band energies, 2 runs (36 atoms, 45 k-points): 9 s (bands at 47 k-points) and 15 s (bands at 23 k-points) on 16 vCPUs.", "r²SCAN+rVV10+SOC single point with band energies, 2 runs (36 atoms, 36 k-points): 19 s (bands at 10 k-points) and 45 s (with a search for the band edges over many further k-points) on 16 vCPUs.", "Together these used 32 vCPU-minutes."]}}